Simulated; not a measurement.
{"formula": "Na2CuVF7", "space_group": "Pnma", "property": "relaxed structure and formation energy", "method": {"name": "r²SCAN+U (U = 1 eV on V)", "program": "dft", "known_error": "On oxides and halides with a U in our tests, it missed measured formation enthalpies by 0.03 eV per atom and volumes by 1% on average. Its competing phases and elements may have used any of our builds. Put on one zero, their energies agreed within 0.13 meV per atom in nine of ten, but about one magnetic run in fifty ended in another state."}, "notes": ["The hull is built from a list of measured and predicted phases of these elements, in the same method. Most of those were relaxed by a learned potential and then loosely by DFT, which in a few left the potential's cell as it was.", "The energies of the metals with a U, and of O₂, F₂ and Cl₂, each have a shift that is fitted to measured formation enthalpies.", "In our tests on fluorides of Cr and Co, the method favoured the metal's higher valence by about 0.2 eV per metal atom, which bears on the energy above the hull.", "A label such as Na1 counts that element's sites, in the structure's order.", "The formation energy is relative to bcc Na, fcc Cu, V's fitted energy and F₂'s fitted energy.", "Our list of phases has no other structure of this formula, so none was compared.", "r²SCAN+U can choose the wrong magnetic order, or give one to a crystal that really has none."], "caution": "Some of these results are doubtful; see the notes after them.", "structure": {"cell": {"a": 10.296, "b": 7.065, "c": 7.562}, "sites": [["Na", "4a", 0, 0, 0], ["Na", "4c", 0.2684, 0.25, 0.2728], ["Cu", "4b", 0, 0, 0.5], ["V", "4c", 0.2435, 0.25, 0.7871], ["F", "4c", -0.0177, 0.25, 0.4065], ["F", "4c", 0.1618, 0.25, 0.019], ["F", "4c", 0.3364, 0.25, 0.5614], ["F", "8d", 0.1202, 0.0534, 0.7353], ["F", "8d", 0.1466, 0.5325, 0.3474]], "relaxed_in": "r²SCAN+U (U = 1 eV on V)", "before_relaxation": {"source": "a calculated one from the Materials Project", "space_group": "Pnma", "cell": {"a": 10.515, "b": 7.3, "c": 7.638}, "sites": [["Na", "4a", 0, 0, 0], ["Na", "4c", 0.2393, 0.25, 0.2771], ["Cu", "4b", 0, 0, 0.5], ["V", "4c", 0.2384, 0.25, 0.7737], ["F", "4c", 0.0097, 0.25, 0.4148], ["F", "4c", 0.1526, 0.25, 0.0071], ["F", "4c", 0.3296, 0.25, 0.5455], ["F", "8d", 0.1189, 0.0503, 0.7208], ["F", "8d", 0.1474, 0.548, 0.3355]]}}, "values": {"formation_energy_eV_per_atom": -2.781, "energy_above_hull_meV_per_atom": 11, "band_gap_eV": 0.53, "gap_is_direct": true, "least_direct_gap_eV": 0.53, "density_g_per_cm3": 3.54, "volume_Å3_per_atom": 12.5, "magnetic_order": "ferrimagnetic", "kind_of_order_is_decided_in_this_method": false, "net_moment_μB_per_formula_unit": 1.0, "dimensions_of_bonding": 3, "is_polar": false, "nearest_neighbours_Å": {"Cu–F": 1.91, "V–F": 1.92, "Na–F": 2.21}, "neighbours": {"Na1": "8 F (6 at 2.38 to 2.48 and 2 at 3.04 Å) [2 more F at 3.55 Å]", "Na2": "7 F at 2.21 to 2.59 Å [1 more F at 3.11 Å]", "Cu": "6 F (4 at 1.91 and 2 at 2.20 Å) [CuF₆ octahedron, uneven bonds, angles 79 to 101°]", "V": "6 F (2 at 1.92, 1 at 1.94 and 3 at 1.96 Å) [VF₆ octahedron, angles 82 to 103°]", "F1": "2 Cu at 1.91 Å (135° apart) and 1 Na at 2.59 Å", "F2 and F3": "1 V at 1.94 to 1.96 Å and 3 Na at 2.21 to 2.48 Å", "F4": "1 V at 1.92 Å, 1 Cu at 2.20 Å and 2 Na at 2.38 and 2.45 Å", "F5": "1 Cu at 1.91 Å, 1 V at 1.96 Å (Cu–F–V 134°) and 2 Na at 2.42 and 3.04 Å"}, "shortest_distances_of_other_pairs_Å": {"Na–Na": 3.43, "Na–V": 3.46, "Cu–Cu": 3.53, "Cu–V": 3.56, "Na–Cu": 3.61}, "lowest_mixture_of_other_formulas": [{"formula": "Na2VF5", "space_group": "P2_1/c", "share_of_atoms": 0.727, "formation_energy_eV_per_atom": -3.146, "structure_is_from": "the Materials Project"}, {"formula": "CuF2", "space_group": "P2_1/c", "share_of_atoms": 0.273, "formation_energy_eV_per_atom": -1.847, "structure_is_from": "the Materials Project"}], "energy_above_that_mixture_meV_per_atom": 11}, "notes_on_the_results": {"notes": ["DFT reaches this structure both by itself and after a learned potential has taken the relaxation's first steps. No distortion of lower symmetry was looked for, except any that an order of spins or orbitals brings, so the crystal may be unstable against one.", "Through its 8 F, Na1 shares edges with 6 Na, 2 Cu and 4 V. Through its 7 F, Na2 shares edges with 4 Na, 2 Cu and 2 V, and corners with 2 Cu and 2 V. Through its 6 F, Cu shares edges with 4 Na, and corners with 2 Na, 2 Cu (Cu–F–Cu 135°) and 4 V. Through its 6 F, V shares edges with 6 Na, and corners with 2 Na and 4 Cu.", "The relaxed crystal is itself among the listed phases, one from the Materials Project, and the Materials Project or the COD lists a sample in its space group.", "The magnetic order is undecided, since the lowest states are too close to rank with confidence.", "The gap depends on the order: in r²SCAN+U and on the same k-points, another state, with opposed spins and no net moment, has a gap that is 0.20 eV wider.", "Occupations of the d shells' natural orbitals, out of 1 for each spin, with U = 1 eV on V: V, majority 0.99, 0.97, 0.20 × 2, 0.11 and minority 0.18 × 2, 0.09, 0.07 × 2.", "The electrons with a U may settle in several states, and this is the lowest that a search found in this cell.", "The band gap is direct, at Γ. Both edges of the gap belong to the majority spin.", "The crystal has moments on Cu, which has no U, and in our tests on such compounds the gap in r²SCAN+U was typically a third of HSE06's."]}, "run_times": {"relaxation_and_ground_state": ["The learned potential PET-OMat, first guess at the structure, which DFT may not use (44 atoms): 14 s on 4 vCPUs (AMD EPYC).", "r²SCAN+U single point, 59 runs: from 14 s (44 atoms, 36 k-points, light settings) to 2.4 min (44 atoms, 72 k-points, spin-polarised) on 16 vCPUs, summing to 50 min.", "r²SCAN+U single point, 2 runs (44 atoms, 12 k-points, spin-polarised, light settings): 25 to 34 s each on 4 vCPUs (AMD EPYC).", "r²SCAN+U search for the lowest filling of the orbitals, 3 runs (44 atoms, 4 k-points, spin-polarised, light settings): 60 s to 12 min each on 4 vCPUs (AMD EPYC), summing to 23 min.", "r²SCAN+U relaxation, 5 runs (44 atoms, 36 k-points, spin-polarised): from 58 s (6 steps) to 4.0 min (9 steps) on 16 vCPUs (AMD EPYC), summing to 9.7 min.", "r²SCAN+U single point with band energies, 2 runs (44 atoms, 72 k-points, spin-polarised): 34 s (bands at 9 k-points) and 2.1 min (bands at 70 k-points) on 16 vCPUs.", "Together these used 18 vCPU-hours."]}}